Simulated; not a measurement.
{"formula": "Ba2PdPt2", "space_group": "Immm", "property": "optical response and colour of a metal", "method": {"name": "r²SCAN", "program": "dft", "known_error": "In our tests on 21 metals, its reflectance near 633 nm missed the measured one by 4 percentage points in the median, but by 19 to 28 in copper, TiN and AuAl₂, and in an earlier test by 38 in VN."}, "notes": ["The spectrum is that of independent particles, without local fields or spin–orbit coupling. The free electrons' damping isn't calculated, but taken as 0.1 eV. The transitions between bands are smeared by 0.1 eV, and their lifetimes, which would smooth peaks and dips, are left out.", "A reflectance is a flat surface's at normal incidence, and the colour is that of its mirror reflection in daylight. They and ε are means over polarisations. The film is free-standing and has that mean ε, and the sunlight is AM1.5G. The sphere is far smaller than the wavelength, and a value for a range is a mean over photon energy. The dip is the lowest clear local minimum from 390 to 750 nm, and its place is only rough.", "The lowest plasmon is taken as the first energy at which ε₁ rises through zero with an ε₂ under 2, or under 5 if that zero is sharp. The strongest peak of energy loss can lie far higher. Over 8 eV ε₁ often grazes zero, so the plasmon can be many eV wide, and another zero could have counted. Its energy hasn't been tested against measurement."], "values": {"unscreened_plasma_energy_of_free_electrons_eV": 2.14, "least_unscreened_plasma_energy_over_polarisations_eV": 1.53, "polarisation_of_plasmon_and_onset": "along a", "lowest_plasmon_eV": 21.75, "interband_onset_eV": null, "reflectance_percent": {"450 nm": 42, "550 nm": 43, "633 nm": 42, "650 nm": 43}, "permittivity_at_633_nm": {"ε1": 4.4, "ε2": 11}, "dip_in_reflectance": {"wavelength_nm": 460, "reflectance_percent": 41}, "interband_ε2": {"0.5 eV": 41, "0.75 eV": 34, "1 eV": 27, "1.25 eV": 17, "1.5 eV": 14, "2 eV": 11, "3 eV": 12, "5 eV": 6.1}, "colour_CIELAB": {"L*": 71, "a*": -1, "b*": 1, "C*": 1}, "sunlight_absorbed_by_an_opaque_piece_percent": 53, "daylight_through_a_10_nm_film_percent": 36, "width_of_hyperbolic_range_eV": 0.0, "absorption_of_a_small_sphere_in_water_um2_per_um3": {"400 to 700 nm": 14, "700 to 1350 nm": 5.6}, "mean_interband_ε2_from_800_to_2500_nm": 26}, "structure": {"cell": {"a": 4.767, "b": 5.554, "c": 9.525}, "sites": [["Ba", "4i", 0, 0, 0.3067], ["Pd", "2b", 0, 0.5, 0.5], ["Pt", "4g", 0, 0.2535, 0]], "relaxed_in": "r²SCAN", "starting_structure": "a calculated one from the Alexandria database"}, "ground_state": {"method": "r²SCAN", "program": "dft", "energy_above_hull_meV_per_atom": 38, "magnetic_order": "none"}, "notes_on_the_results": {"notes": ["The free electrons' plasma energy is 2.14 eV (2.4 along a, 2.3 along b and 1.5 along c). The plasmon is given for light polarised along a, where the crystal conducts best. That polarisation's ε₁ first rises through zero at 0.57 eV, but with an ε₂ of 47 that is too damped to count as a plasmon. The lowest zero that is sharp, or has little loss, is the plasmon at 21.75 eV.", "For light polarised along a, the ε₂ of the transitions between bands is already over 1 at 0.3 eV, the lowest energy that is looked at, so no onset is given. A clear window, in which it stays under 1 just above the plasmon, is looked for only where the plasmon lies under 5 eV.", "At 633 nm, by axis, ε is 1.5 + 14i along a, 0.38 + 14i along b and 11 + 5.9i along c. Depending on the polarisation, it reflects 45% along a, 48% along b and 33% along c, a contrast of 15 points.", "The absorption of a small sphere of it in water has no strong, clear peak between 0.5 and 5 eV, but rises to 86 μm² per μm³ by 5 eV. The sphere's plasmon needs ε₁ near −3.5 and a small ε₂.", "From 2.92 eV to 4.42 eV, ε₁ is negative for one polarisation and positive for another, and that is the widest of several such stretches. But to count as hyperbolic it has to be larger in size than ε₂ in both, and no such range is 0.05 eV wide. Within that stretch it comes nearest at 3.82 eV, where ε is −0.66 + 7.5i along a, −4.0 + 9.7i along b and 6.7 + 16i along c."]}, "run_times": {"this_property": ["r²SCAN single point with independent-particle optics (5 atoms, 576 k-points, 288-point k-mesh for the optics, 99 bands, k·p interpolation between the k-points): 66 s on 4 vCPUs (AMD EPYC)."]}}